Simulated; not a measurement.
{"formula": "LaCu2Si2", "space_group": "I4/mmm", "property": "vacancy", "of": {"defect": "Si vacancy", "charge": 0}, "method": {"name": "r²SCAN supercell, relaxed in a fixed cell", "program": "dft", "known_error": "In 25 pure metals the vacancy's energy was 0.3 eV from the measured one on average and up to 1.1 eV off; no alloy or metallic compound was checked, and of magnetic compounds only two oxides, whose O vacancies were 0.3 and 0.9 eV too high."}, "notes": ["It is in a supercell of 50 atoms that repeats every 9.3 Å.", "In the compound the chemical potential of Si is at most its element's, and wherever it is lower, the vacancy costs less by as much."], "caution": "The crystal's structure or ground state is in some doubt; see the notes after the results.", "values": {"formation_energy_with_its_atom_put_in_its_element_eV": 2.38, "the_same_with_no_atom_moved_eV": 2.52, "element_as": "Si (space group Fd-3m)", "change_of_net_moment_muB": 0.0}, "structure": {"cell": {"a": 4.153, "c": 9.875}, "sites": [["La", "2a", 0, 0, 0], ["Cu", "4d", 0, 0.5, 0.25], ["Si", "4e", 0, 0, 0.3765]], "relaxed_in": "r²SCAN", "starting_structure": "a calculated one from the Materials Project"}, "ground_state": {"method": "r²SCAN", "program": "dft", "energy_above_hull_meV_per_atom": 0, "magnetic_order": "none"}, "notes_on_the_results": {"notes": ["Relaxing moves the nearest atoms: 4 Cu by 0.20 Å outwards; 1 Si by 0.04 Å outwards.", "A learned potential (PET-OMat) gave DFT its first guess, and found no other low minimum by pushing the atoms around this vacancy.", "The remaining notes are on the crystal's structure and ground state.", "Learned potentials relaxed some other structures of this formula and put them higher, and DFT didn't calculate them, so one may still be lower."]}, "run_times": {"this_property": ["The learned potential PET-OMat, relaxations of a supercell with a vacancy (49 atoms, 1 defect position): 23 s on 16 vCPUs (Intel Xeon).", "r²SCAN relaxation in a fixed cell, 2 runs (3×3×3 k-mesh): 55 s (50 atoms, 4 steps) and 78 s (49 atoms, 5 steps) on 16 vCPUs (AMD EPYC).", "r²SCAN single point, 5 runs: from 23 s (5 atoms, 1,750 k-points) to 4.6 min (49 atoms, 175 k-points) on 16 vCPUs (AMD EPYC), summing to 8.8 min.", "r²SCAN single point (5 atoms, 270 k-points): 13 s on 4 vCPUs (Intel Xeon).", "Together these used 3.0 vCPU-hours.", "Its runs, timed or not, include those on the perfect crystal, but not any shared ones behind its element's energy."]}}